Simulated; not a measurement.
{"material": "amorphous SiO₂/largely crystalline HfO₂ with an oxide layer of 50% Al and 50% Sn", "family": "dipole layers between amorphous silica and largely crystalline hafnia", "design": {"dopant": "Al", "codopant": "Sn", "share": 50}, "added_cations_1e14_per_cm2": {"Al": 3.63, "Sn": 3.63}, "method": "Learned potentials made this structure. NEP89 quenched the two films, and PET-MAD relaxed them, and then, with every mass set to 25 u, melted the middle of the stack at 5000 K, held it at 3200 K for 4.5 ps, cooled it to 1400 K in 9 ps and then to 100 K, and relaxed it. r²SCAN at 500 eV (PAW, Γ point, dipole correction) then relaxed it for up to 12 steps, towards 0.12 eV/Å. Atoms tagged 0 stayed where the potentials put them, and those tagged 2 moved as one body. The undoped stacks' and crystalline oxides' values were calculated beforehand in the DFT code, with the same PAW files. A threshold shift is the vacuum step of a blank, which is the same stack with a layer of HfO₂, less this stack's.", "check_against_measurements": "This method missed its check: for six elements, differences between mean shifts were 0.32 V off, where 0.25 was allowed and predicting no change gives 0.44. That supports a large change's direction, and not its size. The other quantities are unchecked. Measured with Al alone, in other stacks: +40 mV for each 10¹⁴/cm² (Suarez-Segovia et al., IEEE Electron Device Letters), and +0.12 V for 0.56 nm of its oxide (Zheng et al., IEEE Transactions on Electron Devices, 2022). No measured shift was compared for Sn.", "limits": "There is no silicon channel, gate metal or fixed charge, and the layer was put at the interface by hand. The potentials have no explicit long-range electrostatics. PET-MAD's energies favour large dipoles more than r²SCAN's do, so it probably exaggerates differences between layers. The slab's free faces can set its gap. The melt's height is fixed by an assumed volume for each oxide, which the added thickness mostly repeats.", "note": "This is one small glass. Its step scatters from glass to glass by 0.6 to 1.2 V, depending on the layer, so only the mean of many is a prediction. A state's shares are as the DFT code divides it among the atoms, and another division would give other shares.", "zero_of_the_shifts": "The blank only adds HfO₂ to HfO₂, which should shift nothing, yet its vacuum step lies 0.26 ± 0.05 V from that of the stack with no layer, for an unknown cause. So the zero of these shifts is unsure by about that much, and those from the blank were mostly more negative than the measured ones.", "threshold_shift_of_all_cells_V": {"mean": 0.034, "standard_error": 0.079, "cells": 118, "mean_from_the_stack_with_no_layer": 0.298}, "r2SCAN": {"vacuum_step_hafnia_less_silica_eV": -3.01, "slab_gap_eV": 3.411, "highest_filled_state_shares": {"Si": 0.03, "O": 0.96, "Hf": 0.0, "Al": 0.01, "Sn": 0.0}, "lowest_empty_state_shares": {"Si": 0.0, "O": 0.43, "Hf": 0.52, "Al": 0.0, "Sn": 0.04}, "threshold_shift_V": 1.615, "largest_force_left_eV_per_angstrom": 0.076, "dopants": {"Al": {"effective_coordination_number": 4.03, "oxygen_bond_angstrom": 1.768, "share_of_its_oxygens_on_Si": 0.79, "share_of_its_oxygens_on_Hf": 0.21}, "Sn": {"effective_coordination_number": 5.4, "oxygen_bond_angstrom": 2.035, "share_of_its_oxygens_on_Si": 0.26, "share_of_its_oxygens_on_Hf": 0.78}}, "Si_O_Si_bridges": 39, "oxygens_on_one_Si": 18, "O_O_bonds": 0}, "structure_from_the_learned_potentials": {"cell_angstrom": [10.5, 10.5, 29.0], "elements": "Si O O Si O O O O O O O O O O Si O O O O Si O Si O Si O O O Si O O Si O Si Si O O O O O Si O O Si Si Si Si Si O O O O O O Si Si O O O Si Si Si Si O O O O O O Si Si O O O O Hf O O Hf Hf O O Hf O O O O O Hf Hf O O Hf Hf O O Hf O O O O O Hf O O O Hf Hf Hf O O Hf O O O Hf O O O O O O O O Hf O Hf Hf Hf Hf O O O O O O O O Hf Hf Hf Hf O O O Al Sn O Al O O O O O Sn Al O O Sn O O O Al O O O Sn", "tags": "1001111100110100100000001010110110011001000101000001100100111100111110012212212222211111122211212111212122211212122211221122112121112212122211111111111111111111111111", "positions_angstrom": [[5.497, 5.242, 10.03], [6.033, 1.217, 6.401], [3.886, 8.082, 8.717], [3.676, 4.369, 12.199], [3.74, 7.29, 16.415], [0.486, 7.622, 12.236], [10.378, 0.663, 9.521], [6.887, 4.5, 10.349], [4.447, 2.524, 8.127], [1.002, 2.716, 5.364], [2.613, 1.786, 10.103], [8.662, 6.657, 14.483], [8.086, 0.843, 8.087], [1.482, 7.897, 9.851], [3.244, 1.565, 8.657], [6.092, 9.52, 7.933], [2.15, 4.667, 11.752], [9.304, 9.105, 8.136], [6.905, 5.936, 6.129], [1.547, 9.244, 5.968], [5.449, 5.414, 8.38], [9.769, 4.477, 8.597], [0.288, 3.91, 7.496], [2.596, 6.413, 6.091], [6.688, 1.726, 10.267], [10.462, 9.365, 5.689], [8.131, 10.003, 10.308], [6.982, 0.121, 7.103], [4.183, 5.7, 12.961], [4.417, 4.233, 10.759], [2.14, 1.703, 5.979], [10.213, 4.658, 12.575], [4.487, 7.135, 12.223], [4.805, 9.402, 8.904], [7.857, 9.764, 6.035], [8.828, 3.304, 9.292], [3.112, 7.898, 11.854], [8.753, 5.523, 7.906], [1.642, 5.239, 5.493], [3.37, 0.328, 16.442], [5.622, 3.816, 6.228], [9.032, 7.354, 6.072], [8.516, 5.862, 6.342], [4.256, 2.378, 14.644], [4.952, 2.414, 6.577], [9.515, 1.42, 15.41], [9.152, 8.893, 6.5], [4.192, 6.049, 6.071], [2.104, 0.169, 5.427], [2.278, 7.878, 5.386], [9.487, 4.816, 5.481], [0.475, 2.608, 11.458], [10.117, 1.82, 13.996], [5.515, 5.344, 6.744], [2.284, 7.912, 8.468], [5.448, 9.777, 10.37], [2.138, 6.531, 7.646], [2.01, 1.713, 7.615], [9.058, 10.433, 9.049], [1.632, 8.423, 11.396], [0.703, 4.248, 11.265], [7.648, 3.061, 10.423], [3.814, 0.082, 8.495], [1.738, 9.137, 7.571], [0.216, 4.921, 9.886], [8.219, 2.86, 11.913], [5.318, 6.674, 10.85], [3.075, 1.443, 15.249], [6.755, 0.168, 10.856], [0.465, 4.179, 5.906], [3.65, 2.209, 5.629], [0.364, 8.011, 15.204], [7.312, 10.135, 23.57], [2.064, 3.124, 23.587], [7.787, 5.448, 16.065], [2.065, 10.129, 23.575], [4.508, 6.621, 23.636], [2.36, 8.394, 19.597], [5.937, 3.124, 22.096], [9.752, 3.128, 23.633], [7.312, 3.132, 23.563], [0.692, 10.13, 22.103], [9.754, 6.631, 23.627], [0.888, 3.524, 19.89], [8.846, 8.997, 17.951], [4.56, 9.92, 15.833], [6.116, 8.191, 17.802], [5.096, 6.45, 17.959], [7.619, 4.847, 19.554], [2.064, 6.631, 23.586], [4.508, 3.119, 23.631], [0.694, 3.131, 22.112], [2.432, 4.863, 19.459], [5.635, 1.501, 14.432], [10.077, 4.879, 21.818], [7.351, 8.359, 19.315], [2.1, 8.377, 21.623], [0.942, 10.021, 19.912], [9.177, 0.956, 18.712], [9.936, 10.409, 15.968], [7.349, 8.379, 21.618], [8.981, 8.494, 15.828], [10.075, 8.38, 21.812], [3.504, 6.788, 19.288], [2.104, 4.882, 21.63], [8.607, 8.38, 23.2], [3.356, 1.372, 23.208], [7.386, 1.469, 19.446], [6.149, 6.56, 19.873], [7.35, 4.887, 21.614], [2.61, 1.147, 19.544], [4.507, 10.122, 23.634], [9.18, 4.685, 18.118], [9.753, 10.13, 23.626], [8.603, 1.379, 23.197], [7.347, 1.38, 21.612], [3.442, 2.989, 19.639], [7.622, 3.774, 15.193], [10.076, 1.382, 21.813], [4.821, 1.372, 21.812], [1.143, 1.492, 18.235], [5.222, 8.037, 13.348], [4.826, 4.876, 21.821], [3.356, 8.371, 23.209], [6.098, 3.162, 19.864], [1.795, 6.918, 16.263], [8.604, 4.879, 23.2], [0.188, 10.169, 17.944], [5.938, 10.125, 22.101], [9.806, 2.52, 16.522], [8.64, 6.715, 19.719], [1.028, 6.543, 20.068], [2.1, 1.384, 21.624], [4.824, 8.373, 21.818], [6.568, 4.947, 17.813], [7.314, 6.63, 23.579], [1.348, 5.488, 17.71], [0.695, 6.63, 22.109], [5.943, 6.626, 22.106], [3.359, 4.872, 23.214], [10.076, 2.826, 18.489], [0.917, 8.088, 17.998], [3.893, 4.743, 17.949], [6.615, 2.036, 17.548], [9.687, 2.871, 12.733], [0.006, 6.444, 13.692], [1.476, 5.698, 14.785], [1.137, 1.018, 10.649], [3.867, 1.256, 17.749], [6.848, 0.083, 12.445], [7.162, 9.162, 15.025], [8.606, 3.075, 19.91], [2.121, 9.972, 16.986], [5.326, 8.184, 15.315], [6.674, 2.423, 15.729], [7.898, 1.178, 15.184], [1.476, 10.018, 11.5], [10.204, 6.451, 18.538], [4.942, 3.238, 15.892], [3.816, 3.15, 13.29], [6.599, 10.159, 19.908], [6.827, 0.196, 14.113], [9.136, 6.788, 16.873], [6.102, 6.444, 15.866], [3.566, 9.915, 19.709], [4.878, 3.035, 18.063]]}, "structure_after_r2SCAN": {"cell_angstrom": [10.5, 10.5, 29.0], "elements": "Si O O Si O O O O O O O O O O Si O O O O Si O Si O Si O O O Si O O Si O Si Si O O O O O Si O O Si Si Si Si Si O O O O O O Si Si O O O Si Si Si Si O O O O O O Si Si O O O O Hf O O Hf Hf O O Hf O O O O O Hf Hf O O Hf Hf O O Hf O O O O O Hf O O O Hf Hf Hf O O Hf O O O Hf O O O O O O O O Hf O Hf Hf Hf Hf O O O O O O O O Hf Hf Hf Hf O O O Al Sn O Al O O O O O Sn Al O O Sn O O O Al O O O Sn", "tags": "1001111100110100100000001010110110011001000101000001100100111100111110012212212222211111122211212111212122211212122211221122112121112212122211111111111111111111111111", "positions_angstrom": [[5.497, 5.267, 10.0], [6.033, 1.217, 6.401], [3.886, 8.082, 8.717], [3.65, 4.449, 12.12], [3.737, 7.413, 16.226], [0.413, 7.726, 12.148], [10.36, 0.665, 9.54], [6.857, 4.497, 10.367], [4.447, 2.524, 8.127], [1.002, 2.716, 5.364], [2.627, 1.814, 10.104], [8.651, 6.743, 14.293], [8.086, 0.843, 8.087], [1.473, 7.916, 9.838], [3.244, 1.565, 8.657], [6.092, 9.52, 7.933], [2.118, 4.764, 11.724], [9.304, 9.105, 8.136], [6.905, 5.936, 6.129], [1.547, 9.244, 5.968], [5.449, 5.414, 8.38], [9.769, 4.477, 8.597], [0.288, 3.91, 7.496], [2.596, 6.413, 6.091], [6.666, 1.725, 10.204], [10.462, 9.365, 5.689], [8.112, 9.981, 10.28], [6.982, 0.121, 7.103], [4.191, 5.753, 12.905], [4.362, 4.296, 10.68], [2.14, 1.703, 5.979], [10.176, 4.694, 12.481], [4.484, 7.181, 12.142], [4.805, 9.402, 8.904], [7.857, 9.764, 6.035], [8.828, 3.315, 9.301], [3.077, 7.92, 11.852], [8.753, 5.523, 7.906], [1.642, 5.239, 5.493], [3.437, 0.419, 16.308], [5.622, 3.816, 6.228], [9.032, 7.354, 6.072], [8.516, 5.862, 6.342], [4.248, 2.457, 14.504], [4.952, 2.414, 6.577], [9.53, 1.49, 15.22], [9.152, 8.893, 6.5], [4.192, 6.049, 6.071], [2.104, 0.169, 5.427], [2.278, 7.878, 5.386], [9.487, 4.816, 5.481], [0.473, 2.669, 11.361], [10.164, 1.829, 13.815], [5.515, 5.344, 6.744], [2.284, 7.912, 8.468], [5.43, 9.769, 10.372], [2.138, 6.531, 7.646], [2.01, 1.713, 7.615], [9.055, 10.429, 9.038], [1.624, 8.48, 11.354], [0.707, 4.294, 11.194], [7.617, 3.06, 10.39], [3.814, 0.082, 8.495], [1.738, 9.137, 7.571], [0.216, 4.99, 9.843], [8.168, 2.838, 11.885], [5.323, 6.71, 10.798], [3.082, 1.521, 15.132], [6.743, 0.172, 10.794], [0.465, 4.179, 5.906], [3.65, 2.209, 5.629], [0.357, 8.062, 15.04], [7.333, 10.263, 23.31], [2.085, 3.252, 23.327], [7.764, 5.548, 15.804], [2.085, 10.256, 23.315], [4.528, 6.749, 23.376], [2.386, 8.538, 19.326], [5.957, 3.252, 21.836], [9.772, 3.256, 23.373], [7.332, 3.259, 23.303], [0.712, 10.257, 21.843], [9.774, 6.759, 23.367], [0.902, 3.64, 19.654], [8.853, 9.132, 17.754], [4.609, 10.022, 15.666], [6.118, 8.293, 17.547], [5.1, 6.547, 17.739], [7.64, 4.968, 19.305], [2.085, 6.759, 23.326], [4.528, 3.246, 23.371], [0.714, 3.258, 21.852], [2.433, 4.992, 19.216], [5.639, 1.604, 14.286], [10.097, 5.006, 21.558], [7.354, 8.478, 19.058], [2.121, 8.504, 21.363], [0.962, 10.147, 19.678], [9.198, 1.079, 18.488], [9.981, 10.492, 15.774], [7.369, 8.506, 21.358], [8.986, 8.595, 15.632], [10.096, 8.508, 21.552], [3.509, 6.909, 19.066], [2.124, 5.009, 21.37], [8.627, 8.507, 22.94], [3.377, 1.499, 22.948], [7.407, 1.58, 19.197], [6.158, 6.673, 19.62], [7.371, 5.014, 21.354], [2.629, 1.273, 19.297], [4.528, 10.249, 23.374], [9.199, 4.805, 17.891], [9.774, 10.257, 23.366], [8.624, 1.507, 22.937], [7.368, 1.507, 21.352], [3.456, 3.128, 19.401], [7.658, 3.861, 14.96], [10.096, 1.51, 21.553], [4.841, 1.5, 21.552], [1.16, 1.619, 17.988], [5.258, 8.11, 13.215], [4.846, 5.003, 21.561], [3.377, 8.499, 22.949], [6.109, 3.28, 19.627], [1.806, 6.994, 16.046], [8.624, 5.006, 22.94], [0.193, 10.288, 17.736], [5.958, 10.252, 21.841], [9.812, 2.625, 16.298], [8.65, 6.833, 19.502], [1.035, 6.677, 19.815], [2.121, 1.511, 21.364], [4.844, 8.5, 21.558], [6.559, 5.026, 17.584], [7.334, 6.758, 23.32], [1.329, 5.585, 17.486], [0.715, 6.757, 21.849], [5.963, 6.753, 21.846], [3.38, 5.0, 22.954], [10.092, 2.951, 18.249], [0.897, 8.194, 17.751], [3.886, 4.863, 17.707], [6.648, 2.172, 17.328], [9.674, 2.909, 12.606], [-0.016, 6.475, 13.522], [1.46, 5.746, 14.606], [1.144, 1.052, 10.613], [3.957, 1.365, 17.586], [6.853, 0.111, 12.375], [7.166, 9.243, 14.9], [8.612, 3.195, 19.662], [2.22, 10.061, 16.937], [5.339, 8.272, 15.158], [6.698, 2.538, 15.522], [7.911, 1.256, 15.03], [1.51, 10.071, 11.483], [10.197, 6.58, 18.302], [4.954, 3.356, 15.712], [3.776, 3.205, 13.168], [6.618, 10.275, 19.658], [6.805, 0.278, 14.014], [9.016, 6.92, 16.712], [6.057, 6.5, 15.661], [3.588, 10.048, 19.538], [4.911, 3.177, 17.843]]}, "run_times": ["melt and quench of 2 cells with the learned potential PET-MAD, 64 runs (166 atoms): 2,218 to 4,771 s each on 4 vCPUs (AMD EPYC, Intel Xeon).", "r²SCAN relaxation, 128 runs (166 atoms): 93 to 1,556 s each on 16 vCPUs (AMD EPYC, Intel Xeon).", "HSE06 single point, 4 runs (166 atoms): 420 to 564 s each on 16 vCPUs (AMD EPYC)."]}